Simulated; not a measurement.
{"formula": "Y6MgCo2", "space_group": "Immm", "property": "magnetic ground state among collinear orders", "method": {"name": "r²SCAN", "program": "dft", "known_error": "On metals of V to Ni other than oxides and halides in our tests, it told rightly whether a magnet has a net moment or is an antiferromagnet in 82 of 96, made strong magnets' net moments 14% too large on average, and gave moments to 13 of 22 that have no magnetic order. Its competing phases and elements may have used any of our builds. Put on one zero, their energies agreed within 0.13 meV per atom in nine of ten, but about one magnetic run in fifty ended in another state."}, "notes": ["The moments are spins alone, and a site's is that within a sphere whose radius is about 0.4 of its atom's shortest bond.", "A label such as Y1 counts that element's sites, in the structure's order.", "r²SCAN puts the magnetic metals Cr, Fe and Co too low in energy beside many of their compounds, so one that has been made can seem unstable, most of all where that element is among its competing phases.", "Plain r²SCAN's moments in the antiferromagnetic metals that we tested were about right where the measured ones are large, but 1 to 2 μB too high where those are about 2 μB or less. Plain r²SCAN also gives moments, small or large, to many metals that have no magnetic order."], "caution": "Some of these results are doubtful; see the notes after them.", "structure": {"cell": {"a": 9.33, "b": 9.863, "c": 10.178}, "sites": [["Y", "8l", 0, 0.2011, 0.2365], ["Y", "8m", 0.3153, 0, 0.3243], ["Y", "8n", 0.2864, 0.182, 0], ["Mg", "2a", 0, 0, 0], ["Mg", "2c", 0.5, 0.5, 0], ["Co", "4g", 0, 0.3317, 0], ["Co", "4j", 0.5, 0, 0.1081]], "relaxed_in": "r²SCAN", "starting_structure": "a calculated one from the Alexandria database"}, "values": {"magnetic_order": "antiferromagnetic", "kind_of_order_is_decided_in_this_method": true, "net_moment_μB_per_formula_unit": 0.0, "site_moments_μB": {"Y1": [0.19, -0.19], "Y2": [0.12, -0.12], "Mg1": [0.05, -0.05], "Co1": [1.13, -1.13], "Co2": [1.11, -1.11]}, "list_of_orders": [{"order": "the ground state's order (spins opposed in none of the Co2–Co2 pairs at 2.23 Å, none of the Co1–Co1 pairs at 3.41 Å, none of the Co1–Co2 pairs at 4.33 Å and all at 5.78 Å)", "energy_meV_per_magnetic_atom": -7.7}, {"order": "spins opposed in none of the Co2–Co2 pairs at 2.23 Å, none of the Co1–Co1 pairs at 3.41 Å, all of the Co1–Co2 pairs at 4.33 Å and none at 5.78 Å", "energy_meV_per_magnetic_atom": -6.2}, {"order": "spins opposed in none of the Co2–Co2 pairs at 2.23 Å, none of the Co1–Co1 pairs at 3.41 Å, none of the Co1–Co2 pairs at 4.33 Å and half at 5.78 Å", "energy_meV_per_magnetic_atom": -1.6}, {"order": "parallel spins on Co1 and Co2", "energy_meV_per_magnetic_atom": 0}, {"order": "spins opposed in all of the Co2–Co2 pairs at 2.23 Å, none of the Co1–Co1 pairs at 3.41 Å, all of the Co1–Co2 pairs at 4.33 Å and half at 5.78 Å", "energy_meV_per_magnetic_atom": 14.8}]}, "ground_state": {"method": "r²SCAN", "program": "dft", "energy_above_hull_meV_per_atom": 29}, "notes_on_the_results": {"notes": ["By their coarse meshes of k-points, the list's energies can be several meV off.", "Spins are parallel out to 4.32 Å, and opposed in all of the Co1–Co2 pairs at 5.80 Å and in none at 6.41 Å. The spins form alternating (100) layers, 4.7 Å apart.", "This is the lowest state found from 20 collinear starts. The list's distances and energies, per Co, are from rougher runs with fewer k-points, on the structure relaxed from parallel spins. With the two compared states relaxed and with the full k-points, this state lies 10.9 meV per Co below the state whose large Co spins are parallel. The list leaves out further states, from +7.0 up."]}}